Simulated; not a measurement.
{"formula": "Pb3(B3O7)(NO3)", "space_group": "Pnma", "property": "the band gap in LAK, TASK, mTASK or HLE17, semilocal stand-ins for a hybrid", "method": {"name": "a meta-GGA made for gaps, starting from the crystal as relaxed in r²SCAN", "program": "VASP 6.6.1", "settings": {"functional": "LAK"}, "run_in": "LAK", "in_general": "Each meta-GGA is self-consistent on the ground state's structure and magnetic order, without spin–orbit coupling. Against measured gaps, our mean signed errors for s–p semiconductors and for insulators over 4.5 eV were: TASK +0.1 and −0.5 eV, mTASK +0.4 and +0.5, LAK −0.2 and −2.4, HLE17 −0.3 and −1.7, and r²SCAN −0.6 and −2.5. All were low for oxides with empty d shells, and TASK averaged −0.7 in oxides and fluorides. VASP gives the levels, and our own scripts find the band edges. Any check in GPAW calls Libxc through a wrapper of our own for LAK and HLE17, and makes some of its PAW files afresh."}, "structure": {"cell": {"a": 10.392, "b": 7.987, "c": 11.162}, "sites": [["Pb", "4c", 0.2248, 0.25, 0.0387], ["Pb", "8d", 0.0802, 0.5206, 0.768], ["B", "4c", 0.1581, 0.25, 0.3046], ["B", "8d", 0.1243, 0.0982, 0.4969], ["N", "4c", 0.3863, 0.25, 0.5866], ["O", "4c", 0.0512, 0.25, 0.218], ["O", "4c", 0.1055, 0.25, 0.5559], ["O", "4c", 0.2801, 0.25, 0.2377], ["O", "4c", 0.3712, 0.25, 0.6977], ["O", "8d", 0.1038, 0.6137, 0.0308], ["O", "8d", 0.1216, 0.5448, 0.5628], ["O", "8d", 0.1519, 0.0958, 0.3772]], "relaxed_in": "r²SCAN", "starting_structure": "a measured one from the Crystallography Open Database"}, "values": {"band_gap_in_LAK_in_eV": 3.5, "excess_of_the_least_direct_gap_over_the_band_gap_in_LAK_in_eV": 0.03}, "notes_on_the_results": {"notes": ["Band gap in LAK, by VASP, on the structure that r²SCAN gave: 3.50 eV, indirect, from Γ to the zone-boundary point k = (0.5, 0, 0.5). The least direct gap is 3.52 eV, at Γ. Here k is in the reciprocal axes of the conventional cell.", "Band gap in r²SCAN itself, by our DFT code in the ground state: 3.52 eV, indirect, from Γ to the zone-boundary point k = (0.5, 0, 0.5)."]}, "run_times": {"this_calculation": ["VASP, LAK ground state and band-edge search (68 atoms, 12 k-points): 1.8 h on 16 vCPUs (Intel Xeon)."]}}